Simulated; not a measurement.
{"formula": "(NH4)6Sb4(SO4)3F12", "space_group": "P3", "property": "the electronic and static permittivities, Born charges and optical vibrations at Γ", "method": {"name": "the dielectric response, starting from the crystal as relaxed in r²SCANh", "program": "our DFT code", "in_general": "Perturbation theory gives the electronic permittivity and, except in most magnets, the Born charges. Where it can't take the ground state's functional, another stands in. Harmonic vibrations give the ions' part. Against measurements, r²SCAN's electronic permittivity was typically 5% off (HSE06's 2%), at worst 31% high or 66% low, and the top frequency 3%. Across 120 crystals, r²SCAN's static permittivity was typically 4% off below 20, and 21% above. Our DFT code gives the electrons' response and force constants. A repeat uses VASP. Our own scripts take slopes where runs give only forces or Berry phases, impose symmetry and sum rules, find the modes, and apply Gonze and Lee's formulas."}, "structure": {"cell": {"a": 16.994, "c": 7.497}, "sites": [["N", "3d", 0.029, 0.2756, 0], ["N", "3d", 0.0593, 0.4826, 0.6889], ["N", "3d", 0.1272, 0.7414, 0.4719], ["N", "3d", 0.2658, 0.2335, 0.7926], ["N", "3d", 0.3886, 0.118, 0.3577], ["N", "3d", 0.4559, 0.3948, 0.1554], ["H", "3d", 0.006, 0.5627, 0.1691], ["H", "3d", 0.0394, 0.2476, 0.1117], ["H", "3d", 0.0268, 0.7934, 0.7677], ["H", "3d", 0.0575, 0.2619, 0.8921], ["H", "3d", 0.0519, 0.4781, 0.5521], ["H", "3d", 0.0822, 0.6739, 0.4872], ["H", "3d", 0.0727, 0.5447, 0.7348], ["H", "3d", 0.0593, 0.3447, 0.018], ["H", "3d", 0.1109, 0.4713, 0.7237], ["H", "3d", 0.0911, 0.7744, 0.4516], ["H", "3d", 0.1678, 0.752, 0.3642], ["H", "3d", 0.167, 0.7662, 0.5834], ["H", "3d", 0.2592, 0.1736, 0.748], ["H", "3d", 0.2783, 0.2399, 0.9277], ["H", "3d", 0.2872, 0.0389, 0.9782], ["H", "3d", 0.3185, 0.2857, 0.7244], ["H", "3d", 0.332, 0.1164, 0.307], ["H", "3d", 0.3909, 0.061, 0.321], ["H", "3d", 0.399, 0.3324, 0.1751], ["H", "3d", 0.3869, 0.1208, 0.4935], ["H", "3d", 0.446, 0.1736, 0.3124], ["H", "3d", 0.4331, 0, 0.7429], ["H", "3d", 0.5043, 0.4064, 0.2496], ["H", "3d", 0.4816, 0.3991, 0.0302], ["Sb", "1a", 0, 0, 0.0104], ["Sb", "1b", "1/3", "2/3", 0.4688], ["Sb", "1c", "2/3", "1/3", 0.3927], ["Sb", "3d", 0.0183, 0.1522, 0.5149], ["Sb", "3d", 0.2189, 0.7197, 0.9665], ["Sb", "3d", 0.5027, 0.2003, 0.876], ["S", "3d", 0.1255, 0.5099, 0.233], ["S", "3d", 0.1959, 0.1728, 0.2447], ["S", "3d", 0.496, 0.3631, 0.6101], ["O", "3d", 0.0164, 0.8211, 0.4279], ["O", "3d", 0.0383, 0.8794, 0.1278], ["O", "3d", 0.0397, 0.4485, 0.3217], ["O", "3d", 0.1276, 0.4754, 0.0513], ["O", "3d", 0.1334, 0.6007, 0.2153], ["O", "3d", 0.2009, 0.0878, 0.2572], ["O", "3d", 0.203, 0.5172, 0.3354], ["O", "3d", 0.282, 0.2461, 0.1769], ["O", "3d", 0.4153, 0.3692, 0.5675], ["O", "3d", 0.4717, 0.2661, 0.6178], ["O", "3d", 0.5319, 0.4047, 0.7879], ["O", "3d", 0.5671, 0.41, 0.4733], ["F", "3d", 0.0567, 0.2622, 0.38], ["F", "3d", 0.0988, 0.6471, 0.8563], ["F", "3d", 0.102, 0.0309, 0.847], ["F", "3d", 0.1021, 0.2354, 0.7012], ["F", "3d", 0.1623, 0.7731, 0.1018], ["F", "3d", 0.1924, 0.4303, 0.7752], ["F", "3d", 0.2353, 0.6505, 0.6319], ["F", "3d", 0.2478, 0.0718, 0.6266], ["F", "3d", 0.3944, 0.1972, 0.9723], ["F", "3d", 0.4196, 0.0999, 0.7251], ["F", "3d", 0.4717, 0.1022, 0.0473], ["F", "3d", 0.5619, 0.2756, 0.2315]], "relaxed_in": "r²SCANh", "starting_structure": "one from the Crystallography Open Database (Waskowska and Lis, Acta Crystallographica C (39,1983-), 1988), to which we added H by geometry, and in which we moved one misplaced Sb site"}, "values": {"electronic_permittivity": null, "static_permittivity": null, "refractive_index": null, "birefringence": null, "lowest_optical_vibration_at_Γ_in_cm⁻¹": null, "highest_vibration_at_Γ_without_the_longitudinal_shift_in_cm⁻¹": null, "highest_vibration_at_Γ_with_the_longitudinal_shift_in_cm⁻¹": null}, "notes_on_the_results": {"notes": ["Permittivity: no result. This cell's response would need more memory than we allow."]}, "run_times": {"this_calculation": ["Our DFT code, r²SCANh DFPT Γ-point phonons with their ground state, out of memory (183 atoms, 3 k-points): 16 min on 32 vCPUs (Intel Xeon)."]}}